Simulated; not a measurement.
{"formula": "CaZn2N2", "space_group": "P-3m1", "property": "an insulator's band gap by Slater's half-occupation idea, a semilocal stand-in for GW", "method": {"name": "the DFT-1/2 method, starting from the crystal as relaxed in r²SCAN", "program": "VASP 6.6.1; Quantum ESPRESSO 7.5 for the free atoms' tabulated potentials", "run_in": "PBEsol-1/2", "in_general": "Ferreira, Marques and Teles's method (2008) adds to PBEsol the change in an atom's potential on losing half an electron, cut off to give the widest gap. It is self-consistent, without spin–orbit coupling. Against Tran and Blaha's measured gaps (2017), ours average 0.3 eV too wide for 32 semiconductors (at worst 1.0), and too narrow for five wide-gap oxides (0.5), seven wide-gap halides (1.0), and copper(I) oxide and halides (0.9). Quantum ESPRESSO's atomic code gives that change in the potential, and VASP the levels. Our own scripts trim the change, add it to the PAW data, choose the shells and radii, and find the band edges.", "caveats": ["Its base functional and its rule for d shells were kept here partly because the alternatives overshot measured gaps further, and this crystal may have been among those compared."]}, "values": {"band_gap_in_PBEsol-1/2_in_eV": 2.49, "excess_of_the_least_direct_gap_over_the_band_gap_in_PBEsol-1/2_in_eV": 0}, "structure": {"cell": {"a": 3.44, "c": 5.977}, "sites": [["Ca", "1a", 0, 0, 0], ["Zn", "2d", "1/3", "2/3", 0.3617], ["N", "2d", "1/3", "2/3", 0.7387]], "relaxed_in": "r²SCAN", "starting_structure": "a calculated one from the Materials Project"}, "notes_on_the_results": {"notes": ["Band gap in PBEsol-1/2, by VASP, on the structure that r²SCAN gave: 2.49 eV, direct, at Γ.", "In plain PBEsol, the valence top's projection on the atoms' orbitals is 75% N p and 20% Zn d. Zn 3d held at least a quarter of the top at a later stage, once another shell had been corrected. Half an electron was taken from each of N 2p and Zn 3d.", "The radii were scanned on a coarser k-mesh, where plain PBEsol gives a gap of 0.71 eV. Each shell was scanned with the other kept shells corrected. With N 2p's potential cut off at 1.43, 1.67 and 1.95 Å, the gap is 2.31, 2.49 and 2.29 eV, against 0.98 without it, so 1.66 Å was taken, at the peak of a curve through those. With Zn 3d's potential cut off at 0.69, 0.80 and 0.94 Å, the gap is 2.46, 2.49 and 2.46 eV, against 2.01 without it, so 0.80 Å was taken.", "With the correction, the projection is 77% N p and 19% Zn d at the valence top, and 35% N s, 33% Zn s and 23% Ca s at the conduction bottom.", "Band gap in r²SCAN itself, by our DFT code in the ground state: 1.13 eV, direct, at Γ."]}, "run_times": {"this_calculation": ["VASP, PBEsol-1/2 ground state and band-edge search, with the coarser runs that choose the correction (5 atoms, 196 k-points): 98 s on 16 vCPUs (AMD EPYC)."]}}